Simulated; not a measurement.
{"step": "Ni(acac)2* + H* → Ni(acac)* + Hacac*", "abbreviations": {"Hacac": "acetylacetone (enol), C5H8O2", "acac": "acetylacetonate, C5H7O2"}, "face": "NiSi(010)", "about": "Part of a network of reactions for the thermal atomic layer deposition of NiSi on itself. The slab was cut from the crystal at rev-vdW-DF2's lattice (a = 5.156, b = 3.364, c = 5.600 Å), and is 6.7 Å thick, with its lowest 40% of atoms held and Ni and Si outermost. In rev-vdW-DF2 its surface energy is 16% above that of the lowest face that was tried, (111), at chemical potentials midway between those of the film's equilibria with its two neighbouring solids. In rev-vdW-DF2's tests of this slab with Cl, CO and an adatom, a finer k-mesh than the energies' moved an energy of adsorption by up to 0.01 eV (0.9%), a wider cell (where the site was the same) by 0.05 eV (3.9%), and more held layers by 0.03 eV (2.3%), where the percentages are of those energies' mean size. Large adsorbates in the wide cell also shift the top atoms sideways, by up to 0.5 Å, which those tests don't cover. ", "method": "Plane-wave PAW DFT in our DFT code. rev-vdW-DF2 made the structures and vibrations, from starts that learned potentials proposed, and r²SCAN+rVV10, optB88-vdW and RPBE are single points on those structures. optB88-vdW is close kin to rev-vdW-DF2, so their agreement shows little, and RPBE has no dispersion, so it binds large fragments too weakly. A star marks what is adsorbed. Each fragment is alone in its cell on a clean face, where a film that grows is crowded and rough. Energies are electronic, with no zero-point energy unless they say so. The slab is Ni60Si60, with its lowest 48 atoms held, in a cell of 1.73 nm² by 25 Å, with a dipole correction. Its k-mesh is 2×2 shifted for structures and 3×3 shifted for energies, which are extrapolated from a Gaussian smearing of 0.2 eV. Each energy had a search for lower electronic states. rev-vdW-DF2's also tested for a magnet, and the other methods have spin only where it found one. Wavenumbers are with the slab held still, so by the reduced mass the stretch of a bond to one of its atoms is too low, by up to about half where that atom is much the lighter. Reactants and products are each at their lowest found, and apart, from runs that aren't among those timed here. For a metal complex that any cycle doses, a whole silane, H2, O2, O3 and N2O, that is only among the forms in which it lands from the gas. Atoms count as bonded within 1.22 times the sum of their covalent radii plus 0.1 Å, and hollows of different stacking aren't told apart.", "search": "The learned potential PET-MAD began 64 scans, and refined the lowest. Another learned potential climbed from 32 copies of the lowest tops. A second search began from a low pose of Ni(acac)2* that DFT had relaxed. DFT tried 5 of the lowest paths, and a lower one may exist. Moves between sites and conformers are taken to be faster than the step. One calculator jumped between all these structures, which is the likely cause of any warning on its trajectory's energy.", "known_errors": ["Against 15 barriers of small molecules on Ru, Rh, Ir and NiAl, derived from measurements (three are those of functionals that match molecular beams, one of them RPBE), the mean absolute error was 0.41 eV (46% of the mean size) in rev-vdW-DF2, 0.50 (55%) in r²SCAN+rVV10, 0.35 (39%) in optB88-vdW and 0.16 (18%) in RPBE. On average rev-vdW-DF2 put the 7 from the gas 0.56 eV (77%) too low, the 5 splittings on the surface 0.29 eV (31%) too low and the 3 recombinations 0.28 eV (22%) too high. In rev-vdW-DF2, 29 differences between them of over 0.2 eV (0.87 on average) were 58% off, and 86% had the right sign. So rev-vdW-DF2 missed our pass mark (0.2 eV and 25%, with differences under 50% off and 85% right in sign). RPBE met it. Trends between faces are barely tested. No measured case had a halogen, a precursor or a large ligand, or was on Mo or a silicide.", "In all 26 whole reactions that were checked against tabulated enthalpies (of metal halides, carbonyls and RuO₄), all four methods put the way from the gaseous precursor to the film too far uphill, by a mean 1.6 to 1.9 eV a molecule (47% to 57% of the mean size). Their spread doesn't show this error, and how it's shared among the steps is unknown.", "A random 162 steps were searched again on PET-MAD alone, about three times as hard and from another seed. In rev-vdW-DF2 its top was over 0.1 eV lower (about 14% of a typical barrier) in 24, and that much higher in 11. Only 10 of the lower ones were converged saddles that lead to the products, and those were at most 0.5 eV lower.", "As a test of the program alone, VASP made r²SCAN+rVV10 single points on the same structures for 1099 steps of smaller fragments without spin. Its barriers differed from our DFT code's by a mean 0.004 eV (0.6% of their mean size), and by at most 0.03."], "outcome": "On the lowest proposed path DFT couldn't converge this step's saddle, so the barrier is only an estimate, which may be too high or too low. The top is no stationary point: DFT relaxed it with its reacting coordinates held where PET-MAD's path was highest, and with springs on any other bond within the adsorbate that was about to part. ", "reaction_energy_eV": {"rev-vdW-DF2": -0.47, "r²SCAN+rVV10": -0.65, "optB88-vdW": -0.29, "RPBE": 0.55, "range": "1.20 eV, 245% of their mean size (0.36 eV without RPBE)", "signs": "differ, but only by RPBE's"}, "in_rev-vdW-DF2": {"apart": {"Ni(acac)2*": "Ni to 3 Ni and 3 Si; O to 1 Si (×2); O to 1 Ni; C to 1 Si; C to 1 Ni", "H*": "H to 1 Si", "Ni(acac)*": "Ni to 4 Ni and 3 Si; C to 1 Si; O to 1 Si (×2); C to 1 Ni (×2)", "Hacac*": "O to 1 Si (×2); C to 1 Ni; C to 1 Si"}, "at_the_top": {"bonds_to_the_slab_Å": {"Ni1–Si(s)": [2.23, 2.23, 2.36], "Ni1–Ni(s)": [2.45, 2.52, 2.59, 2.69], "O7–Si(s)": [1.73], "C20–Si(s)": [2.03], "O21–Si(s)": [1.69], "C22–Ni(s)": [2.23], "C24–Ni(s)": [2.2], "C24–Si(s)": [2.43], "O29–Si(s)": [1.79], "H30–Ni(s)": [1.78], "H30–Si(s)": [1.88]}, "own_bonds_Å": {"C2–C6": 1.49, "C6–O7": 1.33, "C6–C8": 1.38, "C8–C10": 1.42, "C10–C11": 1.5, "C10–O15": 1.28, "C16–C20": 1.53, "C20–O21": 1.42, "C20–C22": 1.52, "C22–C24": 1.4, "C24–C25": 1.51, "Ni1–O29": 2.08, "C24–O29": 1.42}, "bader_charge_e": -2.97, "bader_charges_e": {"Ni1": -0.14, "C2": 0.02, "C6": 0.64, "O7": -1.35, "C8": -0.03, "C10": 0.76, "C11": 0.0, "O15": -1.07, "C16": 0.03, "C20": 0.0, "O21": -1.3, "C22": -0.09, "C24": 0.36, "C25": 0.04, "O29": -1.26}, "work_function_eV": {"clean": 5.02, "with_it": 4.02}, "d_band_centre_of_the_bonded_atoms_when_clean_eV": -1.97, "largest_move_of_a_slab_atom_Å": 0.55, "wavenumbers_cm-1": "1155i 37 40 75 86 100 115 117 129 135 163 169 175 178 189 195 203 209 212 229 238 263 279 297 331 348 368 388 415 469 494 494 525 550 588 613 635 675 719 763 795 816 877 890 918 921 937 992 999 1001 1006 1006 1014 1022 1058 1092 1124 1174 1237 1278 1335 1340 1344 1353 1354 1400 1407 1409 1414 1419 1423 1425 1436 1463 1468 1541 2901 2902 2914 2925 2975 2980 2983 2996 3010 3027 3037 3046 3050 3092"}}, "notes": ["Whatever has over nine atoms other than H is in a wider cell than the rest. Each energy is taken against its own cell's clean slab."], "doubts": ["Some of these results are doubtful; see the notes after them."], "notes_on_the_results": {"doubts": ["The top moves distant atoms of the slab by up to 0.41 Å, so its energy may include a change of the face itself.", "The minimum just before the top, with the reactants side by side, lies 0.21 eV below them apart, so the barrier from there is that much higher."]}, "run_times": ["a search for a fragment's poses with the learned potential PET-MAD (149 atoms): 3,706 s on 16 vCPUs (Intel Xeon).", "a search for a step's saddles with the learned potential PET-MAD, 2 runs (150 atoms): 4,080 to 10,016 s each on 16 vCPUs (Intel Xeon).", "rev-vdW-DF2 search for a saddle and its ends in our DFT code, with the learned potential PET-MAD choosing the steps, 2 runs (150 atoms): 14,538 to 14,879 s each on 16 vCPUs (AMD EPYC, Intel Xeon).", "rev-vdW-DF2 relaxation of a slab in our DFT code (120 atoms): 128 s on 16 vCPUs (Intel Xeon).", "rev-vdW-DF2 single point on a slab in our DFT code, with a search for lower electronic states, 2 runs (120 atoms): 95 to 746 s each on 16 vCPUs (Intel Xeon).", "r²SCAN+rVV10 single point on a slab in our DFT code, with a search for lower electronic states, 2 runs (120 to 150 atoms): 271 to 472 s each on 16 vCPUs (AMD EPYC, Intel Xeon).", "optB88-vdW single point on a slab in our DFT code, with a search for lower electronic states, 2 runs (120 to 150 atoms): 99 to 124 s each on 16 vCPUs (AMD EPYC).", "RPBE single point on a slab in our DFT code, with a search for lower electronic states, 2 runs (120 to 150 atoms): 88 to 119 s each on 16 vCPUs (AMD EPYC, Intel Xeon).", "searches for saddles and their ends with a learned potential, and not DFT (150 atoms): 20 s on one shared H100.", "a run of our DFT code that needed more memory (150 atoms): 936 s on 16 vCPUs (AMD EPYC).", "rev-vdW-DF2 single point on a slab in our DFT code, with a search for lower electronic states (150 atoms): 278 s on 32 vCPUs (AMD EPYC).", "rev-vdW-DF2 force constants of an adsorbate by finite differences in our DFT code, 5 runs (150 atoms): 1,116 to 3,503 s each on 16 vCPUs (AMD EPYC, Intel Xeon)."]}